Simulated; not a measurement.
{"formula": "Fe3Ge", "space_group": "Fm-3m", "property": "Raman spectrum", "method": {"name": "harmonic modes at Γ, from force constants by displacements in r²SCAN", "program": "The DFT code, with our own scripts for the modes and their symmetries", "known_error": "In our tests on 8 metals, half of 23 measured Raman lines were met within 2.1%, but three were 13 to 15% off."}, "notes": ["The lines' areas aren't calculated.", "Scattering by magnons is left out.", "The k-points can move a metal's low modes far: in our tests a denser mesh raised one by half in one metal, and made a large imaginary one real in another.", "Wavevectors q are in the reciprocal axes of the conventional cell.", "The remaining notes are on the crystal's structure and ground state.", "A real form can lie above another if it is made at high pressure or temperature. DFT can also misrank two forms, as r²SCAN puts rutile above anatase, and hcp Co above bcc.", "r²SCAN puts the magnetic metals Cr, Fe and Co too low in energy beside many of their compounds, so one that has been made can seem unstable, most of all where that element is among its competing phases.", "r²SCAN can give a metal moments that are too large, or that the real one lacks, and can choose the wrong order."], "caution": "Some of these results are doubtful; see the notes after them.", "values": {"lines_allowed_by_symmetry": 1, "strongest_line_cm-1": 207, "strongest_line_percent_of_area": null, "strongest_line_efficiency_1e-9_per_cm_per_sr": null, "total_efficiency_1e-9_per_cm_per_sr": null, "lines": [{"frequency_cm-1": 207, "symmetry": "T2g", "kinetic_energy_and_motion": "Fe 100%"}], "optical_modes_by_where_symmetry_allows_them": {"Raman": "T2g", "infrared": "2T1u"}}, "structure": {"cell": {"a": 5.753}, "sites": [["Fe", "4a", 0, 0, 0], ["Fe", "8c", 0.25, 0.25, 0.25], ["Ge", "4b", 0.5, 0.5, 0.5]], "relaxed_in": "r²SCAN", "starting_structure": "a calculated one from the Materials Project"}, "ground_state": {"method": "r²SCAN", "program": "dft", "energy_above_hull_meV_per_atom": 65, "magnetic_order": "ferromagnetic"}, "notes_on_the_results": {"notes": ["In r²SCAN the crystal has no gap, so any laser would be in resonance.", "Its harmonic spectrum, by frozen waves, has a mode of 28i cm⁻¹ at q = (1/2, 1/2, 0), so the crystal may distort at 0 K, and all of this is for the undistorted structure. r²SCAN can invent an imaginary mode in a magnetic metal: in our test it gave a stable ferromagnet (hcp Co) a large one, in two programs.", "The remaining notes are on the crystal's structure and ground state.", "The crystal lies 65 meV per atom above another structure of this formula, one from the Materials Project in space group Pm-3m."]}, "run_times": {"this_property": ["r²SCAN finite-difference Γ-point phonons with their ground state (4 atoms, 16×16×16 k-mesh, spin-polarised): 98 s on 16 vCPUs (AMD EPYC)."]}}